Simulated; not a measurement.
{"formula": "Hf2Al3", "space_group": "Fdd2", "property": "surface energy and work function", "of": {"face": "(0 1 0)", "termination": "Al, with Hf at 0.85 Å beneath it as cut"}, "method": {"name": "r²SCAN on a slab", "program": "dft", "known_error": "In our r²SCAN tests, work functions were 0.2 eV too low on average and up to 0.7 (37 faces of 16 crystals), and five elements' mean surface energies within 21% of measurement; compounds' are untested."}, "notes": ["The surface stress is rough: in our test on one face of a metal, it went from 0.8 to 1.9 N/m with the mesh and the thickness.", "The cut breaks 30.7 Hf–Al (2.88 to 3.02 Å), 15.3 Al–Al (2.63 to 2.76 Å) and 7.7 Hf–Hf (3.38 Å) bonds per nm², for the two new faces together.", "The slab is bare and stoichiometric. A learned potential (PET-OMat) chose its cut and starting positions, from which r²SCAN relaxed it. A reconstruction may have been missed, and no other thickness was tried.", "The values leave out spin–orbit coupling."], "values": {"surface_energy_J_per_m2": 2.2, "work_function_eV": 4.09, "tensile_surface_stress_averaged_over_directions_N_per_m": 1.8, "outer_atoms_move_out_from_slab_middle_A": {"Al": {"least": -0.55, "greatest": 0.01}}}, "structure": {"cell": {"a": 9.491, "b": 13.766, "c": 5.496}, "sites": [["Hf", "16b", 0.0665, 0.1971, 0], ["Al", "8a", 0, 0, 0.1347], ["Al", "16b", 0.068, 0.1147, 0.5084]], "relaxed_in": "r²SCAN", "starting_structure": "a calculated one from the Materials Project", "slab": {"atoms": 40, "thickness_A": 13.8, "surface_cell": {"a": 5.48, "b": 9.51, "gamma": 89.9}}}, "ground_state": {"method": "r²SCAN", "program": "dft", "energy_above_hull_meV_per_atom": 20, "magnetic_order": "none"}, "notes_on_the_results": {"notes": ["Relaxing forms new Al–Al bonds of 2.71 Å in place of severed ones, and doubles the face's cell.", "Another cut of this face gives 2.2 J/m², as the mean of its two sides.", "Another cut of this face gives 2.14 J/m², as the mean of its two sides."]}, "run_times": {"this_property": ["The learned potential PET-OMat, first guess at the structure, which DFT may not use (10 atoms): 9 s on 4 vCPUs (AMD EPYC).", "The learned potential PET-OMat, screening and relaxations of candidate slabs, 4 runs (at most 112 atoms): from 46 s (1 face) to 3.5 min (12 faces) on 16 vCPUs (Intel Xeon), summing to 6.6 min.", "r²SCAN relaxation in a fixed cell, 6 runs (cell with vacuum): from 55 s (20 atoms, 49 k-points, 5 steps) to 2.4 min (40 atoms, 28 k-points, 6 steps) on 16 vCPUs (AMD EPYC), summing to 11 min.", "r²SCAN single point, 11 runs: from 18 s (10 atoms, 10×10×10 k-mesh) to 2.1 min (30 atoms, 80 k-points, cell with vacuum) on 16 vCPUs (AMD EPYC), summing to 14 min.", "Together these used 8.3 vCPU-hours.", "These runs were for 6 cuts of its faces together."]}}